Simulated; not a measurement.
{"formula": "LaCuAuSn2", "space_group": "P4/nmm", "property": "relaxed structure and formation energy", "method": {"name": "r²SCAN", "program": "dft", "known_error": "On alloys and other crystals with few anions or none in our tests, it missed measured formation enthalpies by 0.05 eV per atom and volumes by 1.5% on average. Its competing phases and elements may have used any of our builds. Put on one zero, their energies agreed within 0.13 meV per atom in nine of ten, but about one magnetic run in fifty ended in another state."}, "notes": ["A learned potential took the relaxation's first steps, and DFT finished it. No distortion of lower symmetry was looked for, except any that an order of spins or orbitals brings, so the crystal may be unstable against one.", "The values with spin–orbit coupling rest on a further run, with no atom moved. All the others leave it out.", "The hull is built from a list of measured and predicted phases of these elements, in the same method. Most of those were relaxed by a learned potential and then loosely by DFT, which in a few left the potential's cell as it was.", "In our tests the cohesive energies of 22 transition metals missed by 0.4 eV per atom on average, and a compound carries its elements' errors in proportion.", "The states at the Fermi level are averaged over about 0.1 eV.", "A label such as Sn1 counts that element's sites, in the structure's order.", "The formation energy is relative to double hcp La, fcc Cu, fcc Au and grey Sn.", "Our list of phases has no other structure of this formula, so none was compared.", "r²SCAN puts grey tin, the reference for Sn, about 0.1 eV per atom too far below white tin, the metal (against the real difference in Mehl et al., arXiv:2010.07168). So a metal's formation energy can be about 0.1 eV too high for each Sn atom, as our fit to measured intermetallics also finds, with a wide scatter. That changes its energy above the hull only where elemental Sn is a competing phase."], "structure": {"origin_choice": 2, "cell": {"a": 4.622, "c": 10.665}, "sites": [["La", "2c", 0.25, 0.25, 0.2493], ["Cu", "2c", 0.25, 0.25, 0.622], ["Au", "2a", 0.75, 0.25, 0], ["Sn", "2b", 0.75, 0.25, 0.5], ["Sn", "2c", 0.25, 0.25, 0.8584]], "relaxed_in": "r²SCAN", "before_relaxation": {"source": "a calculated one from the Open Quantum Materials Database", "space_group": "P4/nmm", "origin_choice": 2, "cell": {"a": 4.648, "c": 10.732}, "sites": [["La", "2c", 0.25, 0.25, 0.2482], ["Cu", "2c", 0.25, 0.25, 0.6232], ["Au", "2a", 0.75, 0.25, 0], ["Sn", "2b", 0.75, 0.25, 0.5], ["Sn", "2c", 0.25, 0.25, 0.858]]}}, "values": {"formation_energy_eV_per_atom": -0.584, "energy_above_hull_meV_per_atom": 0, "cohesive_energy_eV_per_atom": 4.14, "band_gap_eV": 0.0, "states_at_fermi_level_per_eV_per_atom": 0.37, "unenhanced_sommerfeld_coefficient_mJ_per_K2_per_mol_of_atoms": 0.88, "density_g_per_cm3": 9.28, "volume_Å3_per_atom": 22.78, "magnetic_order": "none", "formation_energy_with_spin_orbit_eV_per_atom": -0.588, "band_gap_with_spin_orbit_eV": 0.0, "states_at_fermi_level_with_spin_orbit_per_eV_per_atom": 0.37, "dimensions_of_bonding": 3, "is_polar": false, "nearest_neighbours_Å": {"Cu–Sn": 2.52, "Au–Sn": 2.76, "La–Sn": 3.46}, "neighbours": {"La": "8 Sn (4 at 3.46 and 4 at 3.53 Å), 4 Au at 3.52 Å and 4 Cu at 3.54 Å [1 more Sn at 4.17 Å]", "Cu": "5 Sn (1 at 2.52 and 4 at 2.65 Å) and 4 La at 3.54 Å", "Au": "4 Sn at 2.76 Å, 4 Au at 3.27 Å and 4 La at 3.52 Å", "Sn1": "4 Cu at 2.65 Å, 4 Sn at 3.27 Å and 4 La at 3.53 Å", "Sn2": "1 Cu at 2.52 Å, 4 Au at 2.76 Å and 4 La at 3.46 Å"}, "lowest_mixture_of_other_formulas": [{"formula": "LaAu2Sn2", "space_group": "P2_1/m", "share_of_atoms": 0.5, "formation_energy_eV_per_atom": -0.669, "structure_is_from": "our own calculations"}, {"formula": "LaCu2Sn2", "space_group": "P4/nmm", "share_of_atoms": 0.5, "formation_energy_eV_per_atom": -0.501, "structure_is_from": "the Materials Project"}], "energy_above_that_mixture_meV_per_atom": 0}, "notes_on_the_results": {"notes": ["The relaxed crystal is itself among the listed phases, one from OQMD.", "No lower state came from starting with parallel or opposed spins."]}, "run_times": {"relaxation_and_ground_state": ["The learned potential PET-MAD, first guess at the structure, which DFT may not use (10 atoms): 12 s on 4 vCPUs (AMD EPYC).", "r²SCAN single point, 7 runs (10 atoms): from 9 s (144 k-points, light settings) to 28 s (144 k-points, spin-polarised, light settings) on 4 vCPUs (AMD EPYC), summing to 2.0 min.", "r²SCAN single point, 4 runs (20 atoms, 72 k-points, spin-polarised, light settings): 10 to 23 s each on 16 vCPUs, summing to 67 s.", "r²SCAN relaxation, 2 runs (10 atoms, 5 steps): 11 s (192 k-points) and 11 s (384 k-points) on 16 vCPUs (AMD EPYC).", "r²SCAN single point with band energies (10 atoms, 196 k-points, bands at 121 k-points): 12 s on 16 vCPUs (AMD EPYC).", "r²SCAN single point with density of states (10 atoms, 147 k-points, 1,176-point k-mesh for the density of states): 10 s on 16 vCPUs (AMD EPYC).", "r²SCAN+SOC single point with density of states (10 atoms, 147 k-points, 1,176-point k-mesh for the density of states): 36 s on 16 vCPUs (AMD EPYC).", "Together these used 48 vCPU-minutes."]}}